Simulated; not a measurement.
{"formula": "Y2PdIn", "space_group": "P4/mmm", "property": "electric field gradients and quadrupole couplings", "method": {"name": "r²SCAN", "program": "our DFT code", "known_error": "In our tests on 74 crystals, 83 quadrupole couplings of various elements lay typically 10% from the measured ones, and within 25% four times in five, though small ones can be far off."}, "notes": ["The gradients are for atoms at rest. Vzz is the tensor's principal value of largest size. A coupling is the size of eQVzz/h, for the isotope's tabulated quadrupole moment Q (Stone, IAEA, INDC(NDS)-0833, 2021).", "Spin–orbit coupling is left out, which can move the gradients at and beside In. In our tests it moved some heavy elements' by next to nothing, and Bi's in Bi₂Se₃ by over half.", "The gradient at Pd is what is left of large parts that cancel. In our repeats of gradients over 0.3 × 10²¹ V/m² that passed our other checks, our DFT code's and VASP's sizes differed by over a quarter at 3 of 36 sites of Pd and 12 of 55 of Pt."], "caution": "Some of these results are doubtful; see the notes after them.", "values": {"sites": {"Y": {"Vzz_1e21_V_per_m2": 0.17, "asymmetry": 0.0}, "Pd": {"Vzz_1e21_V_per_m2": 1.53, "asymmetry": 0.0, "isotope": "105Pd", "quadrupole_coupling_size_MHz": 24.4, "highest_NQR_line_MHz": 7.32}, "In": {"Vzz_1e21_V_per_m2": -9.85, "asymmetry": 0.0, "Vzz_axis": "along c", "isotope": "115In", "quadrupole_coupling_size_MHz": 184, "highest_NQR_line_MHz": 30.6}}}, "structure": {"cell": {"a": 3.543, "c": 7.662}, "sites": [["Y", "2g", 0, 0, 0.2228], ["Pd", "1c", 0.5, 0.5, 0], ["In", "1d", 0.5, 0.5, 0.5]], "relaxed_in": "r²SCAN", "starting_structure": "a calculated one from the Alexandria database"}, "ground_state": {"method": "r²SCAN", "program": "our DFT code", "energy_above_hull_meV_per_atom": 40, "magnetic_order": "none"}, "notes_on_the_results": {"notes": ["By Löwdin's projections, In's p orbital along the axis of Vzz holds 0.96 electrons, and the two across it 0.75 each on average. These counts move charge from anions to cations, so they compare only between sites with like neighbours, and to about 0.03 electron. In our tests such counts followed large changes of a gradient, but not always those of about 10%.", "At Y and Pd, a coarser mesh of k-points may change the gradient by up to a quarter, or by 0.04 × 10²¹ V/m² where it is small."]}, "run_times": {"this_property": ["Our DFT code, r²SCAN single point with electric field gradients (4 atoms, 10,240 k-points): 15 s on 16 vCPUs (AMD EPYC).", "Our DFT code, r²SCAN single point with electric field gradients (4 atoms, 4,046 k-points): 19 s on 4 vCPUs (AMD EPYC).", "Our DFT code, r²SCAN single point (4 atoms, 2,028 k-points): 20 s on 4 vCPUs (AMD EPYC).", "Together these used 6.6 vCPU-minutes."]}}